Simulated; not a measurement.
{"material": "amorphous Si₀.₈La₀.₂O₁.₃₈N₀.₃₅ on GaN", "family": "amorphous insulators on GaN and silicon carbide", "design": {"channel": "GaN", "host": "Si", "guest": "La", "share": 0.2, "nitrogen": 0.2}, "what": "one cell of amorphous Si₀.₈La₀.₂O₁.₃₈N₀.₃₅", "formula": "La8N14O55Si32", "method": "Quenched from the melt with the learned potential PET-MAD, which also gave the vibrations, and relaxed with its cell in r²SCAN (our DFT code). The gap with vibrations is from one snapshot, so its difference from the gap at rest is noisy. A gap is at Γ. It passes over one filled level for every 20 anions, and up to as many empty ones that are spread over fewer than ten atoms. The optical permittivity is from r²SCAN in VASP.", "check_against_measurements": {"summary": "Barriers for holes were compared with 18 photoemission values from three groups, mostly of simple oxides on GaN. A change of insulator within one group's values was 0.63 eV off, against 1.03 eV for predicting no change, but among the metal oxides alone it was hardly better than predicting no change. Barriers for electrons failed the same check (1.6 eV off, no better than no change), and oxynitrides, the interface's own dipole and the other properties are unchecked.", "properties": {"barrier for holes": {"bar": "missed, with an error in a change of 0.63 eV, where 0.5 was allowed and predicting no change gives 1.03", "least_change_taken_as_resolved": "0.65 eV"}}, "failed": {"barrier for electrons": "an error in a change of 1.63 eV, against a bar of 0.50 and 1.60 for predicting no change"}}, "known_limit": "Against 12 measured cases on GaN and SiC, ten of this method's conduction edges were within about 0.8 eV, as often high as low. MgO's was about 3 eV too low, and that of an oxide of Al and Ti 1.5 eV too high. So a change in the barrier for electrons between insulators was no better than predicting none.", "caveats": ["By our own rule, a cell is partly crystallised if its cations' strongest Bragg peak is over half a perfect crystal's. Glassy ones have 0.15 to 0.4 of it, and some lie between.", "The hybrid's gaps of these glasses can miss those of real films by about 2 eV either way. Silica's is 9.9 eV against a measured 8.9 (Afanas'ev and Stesmans, 2000), and MgO's barriers on GaN are 2.3 eV for holes and 0.1 for electrons, against a measured 1.2 and 2.8 (Supardan and colleagues, 2019)."], "quench_ps": 13.8, "partly_crystallised": false, "density_g_cm3": 3.322, "optical_permittivity_zz": 2.874, "gap_ev": {"r2scan": 4.083, "hse06": 5.066, "dielectric_dependent_pbe0": 6.679, "dielectric_dependent_pbe0_with_vibrations": 6.897}, "cations": {"La": {"anions_around": 6.25, "median_bond_angstrom": 2.507}, "Si": {"anions_around": 3.969, "median_bond_angstrom": 1.645}}, "largest_force_left_ev_angstrom": 0.052, "structure_from_learned_potential": {"lattice_angstrom": [[11.513, 0.0, 0.0], [0.0, 11.513, 0.0], [0.0, 0.0, 11.513]], "sites_fractional": [["Si", 0.1698, 0.2739, 0.7781], ["O", 0.8926, 0.5623, 0.3295], ["N", 0.9813, 0.382, 0.5048], ["Si", 0.8109, 0.5937, 0.219], ["Si", 0.4387, 0.6806, 0.0052], ["Si", 0.6445, 0.6654, 0.6314], ["O", 0.1286, 0.6016, 0.0718], ["Si", 0.4114, 0.6966, 0.67], ["Si", 0.3231, 0.049, 0.3544], ["O", 0.8827, 0.6691, 0.1245], ["La", 0.1613, 0.7429, 0.9539], ["N", 0.4886, 0.7266, 0.3468], ["O", 0.6379, 0.4161, 0.8218], ["Si", 0.517, 0.0638, 0.5189], ["Si", 0.2114, 0.0951, 0.1234], ["Si", 0.6455, 0.3858, 0.4528], ["Si", 0.0218, 0.9857, 0.9749], ["O", 0.0927, 0.558, 0.6054], ["Si", 0.7263, 0.4401, 0.7169], ["O", 0.2748, 0.1962, 0.0508], ["O", 0.3852, 0.591, 0.9143], ["O", 0.7499, 0.5745, 0.6732], ["O", 0.8041, 0.2154, 0.1766], ["Si", 0.8849, 0.8076, 0.1029], ["O", 0.616, 0.5102, 0.3923], ["O", 0.4092, 0.0517, 0.6206], ["La", 0.4335, 0.4392, 0.7822], ["O", 0.3698, 0.0071, 0.8403], ["O", 0.765, 0.4747, 0.1644], ["N", 0.5778, 0.9073, 0.8903], ["N", 0.8425, 0.1656, 0.7626], ["O", 0.9682, 0.1286, 0.385], ["O", 0.8536, 0.2937, 0.9602], ["O", 0.2311, 0.15, 0.7372], ["Si", 0.4717, 0.2523, 0.3303], ["O", 0.5461, 0.9299, 0.4778], ["O", 0.7024, 0.6769, 0.2648], ["N", 0.6789, 0.1519, 0.0194], ["O", 0.9253, 0.081, 0.0239], ["Si", 0.448, 0.8376, 0.4409], ["O", 0.3952, 0.7983, 0.7657], ["O", 0.2957, 0.6142, 0.6653], ["N", 0.5223, 0.6045, 0.6742], ["Si", 0.1316, 0.4725, 0.1248], ["Si", 0.1708, 0.676, 0.6283], ["O", 0.1387, 0.7508, 0.7447], ["N", 0.0305, 0.9947, 0.8292], ["Si", 0.3711, 0.6644, 0.2738], ["O", 0.6805, 0.3826, 0.5942], ["La", 0.9367, 0.3513, 0.2846], ["O", 0.4019, 0.6526, 0.1377], ["O", 0.1528, 0.4574, 0.2689], ["La", 0.6397, 0.096, 0.8099], ["O", 0.0183, 0.3963, 0.1083], ["O", 0.2468, 0.7317, 0.2917], ["Si", 0.3706, 0.1125, 0.7429], ["N", 0.9949, 0.8491, 0.0209], ["O", 0.8029, 0.9505, 0.7618], ["O", 0.5793, 0.6943, 0.994], ["O", 0.3093, 0.0449, 0.2117], ["N", 0.4436, 0.1209, 0.3982], ["O", 0.9671, 0.0349, 0.6155], ["Si", 0.0828, 0.067, 0.3383], ["O", 0.7686, 0.754, 0.8714], ["O", 0.6303, 0.1178, 0.5796], ["O", 0.102, 0.127, 0.2083], ["O", 0.173, 0.3581, 0.6689], ["O", 0.4467, 0.3529, 0.9809], ["Si", 0.9168, 0.038, 0.7488], ["Si", 0.6153, 0.6494, 0.3716], ["Si", 0.1106, 0.4182, 0.5552], ["Si", 0.6582, 0.1515, 0.1748], ["N", 0.6639, 0.0275, 0.2493], ["O", 0.6693, 0.7932, 0.6809], ["La", 0.91, 0.606, 0.5237], ["Si", 0.7407, 0.9264, 0.1945], ["O", 0.3606, 0.5358, 0.3276], ["La", 0.8477, 0.197, 0.5327], ["O", 0.8686, 0.8792, 0.2319], ["Si", 0.9008, 0.2823, 0.8263], ["O", 0.2551, 0.4202, 0.0809], ["O", 0.0414, 0.2692, 0.8301], ["O", 0.8566, 0.3964, 0.7535], ["La", 0.637, 0.3788, 0.0479], ["Si", 0.2716, 0.4282, 0.3409], ["O", 0.5221, 0.3219, 0.4445], ["Si", 0.6629, 0.8054, 0.9535], ["O", 0.257, 0.3333, 0.8714], ["N", 0.1515, 0.7685, 0.5155], ["O", 0.4591, 0.2136, 0.7746], ["O", 0.6777, 0.6889, 0.4933], ["O", 0.7543, 0.3213, 0.396], ["O", 0.2263, 0.4199, 0.4727], ["O", 0.1005, 0.9225, 0.3391], ["Si", 0.8248, 0.1775, 0.0395], ["O", 0.3767, 0.8121, 0.9809], ["O", 0.8981, 0.7593, 0.6644], ["O", 0.4059, 0.7696, 0.5535], ["Si", 0.1982, 0.8272, 0.3886], ["Si", 0.4373, 0.8845, 0.8693], ["La", 0.1406, 0.9432, 0.6559], ["N", 0.3248, 0.9096, 0.4022], ["N", 0.5601, 0.2532, 0.2129], ["O", 0.3437, 0.3128, 0.302], ["Si", 0.3132, 0.322, 0.0046], ["O", 0.156, 0.0085, 0.0265], ["N", 0.7426, 0.8544, 0.0681], ["O", 0.2021, 0.1048, 0.41], ["Si", 0.7963, 0.8091, 0.7429]]}, "structure_after_r2scan": {"lattice_angstrom": [[11.565, 0.369, 0.14], [0.369, 11.705, 0.094], [0.14, 0.094, 11.411]], "sites_fractional": [["Si", 0.1641, 0.2776, 0.7712], ["O", 0.8767, 0.5565, 0.3169], ["N", 0.9954, 0.435, 0.4912], ["Si", 0.7986, 0.5907, 0.2049], ["Si", 0.4529, 0.6874, 0.0097], ["Si", 0.6491, 0.6619, 0.6318], ["O", 0.1337, 0.593, 0.0692], ["Si", 0.4148, 0.7028, 0.675], ["Si", 0.3266, 0.0472, 0.3397], ["O", 0.8728, 0.6676, 0.1136], ["La", 0.1681, 0.7395, 0.961], ["N", 0.483, 0.7134, 0.3615], ["O", 0.6386, 0.4225, 0.8308], ["Si", 0.5054, 0.0505, 0.5115], ["Si", 0.2147, 0.0859, 0.105], ["Si", 0.6414, 0.375, 0.4677], ["Si", 0.0203, 0.9815, 0.9748], ["O", 0.0992, 0.5777, 0.6212], ["Si", 0.7251, 0.4385, 0.7182], ["O", 0.2728, 0.1816, 0.0237], ["O", 0.4152, 0.5905, 0.9239], ["O", 0.7542, 0.5673, 0.6706], ["O", 0.8087, 0.2254, 0.183], ["Si", 0.8851, 0.8032, 0.1038], ["O", 0.6223, 0.4997, 0.4006], ["O", 0.3988, 0.0444, 0.6131], ["La", 0.439, 0.443, 0.7772], ["O", 0.3645, 0.0058, 0.8361], ["O", 0.7494, 0.4823, 0.1454], ["N", 0.5748, 0.918, 0.9002], ["N", 0.8295, 0.1604, 0.7738], ["O", 0.9724, 0.1325, 0.3752], ["O", 0.8568, 0.2934, 0.9605], ["O", 0.2292, 0.1541, 0.7313], ["Si", 0.4711, 0.2516, 0.3375], ["O", 0.5434, 0.919, 0.4683], ["O", 0.6877, 0.6707, 0.2595], ["N", 0.6879, 0.155, 0.0326], ["O", 0.9304, 0.0802, 0.0344], ["Si", 0.4439, 0.8325, 0.4427], ["O", 0.4117, 0.7954, 0.7775], ["O", 0.3007, 0.6259, 0.6755], ["N", 0.5252, 0.6064, 0.6672], ["Si", 0.1321, 0.4679, 0.1302], ["Si", 0.1739, 0.6903, 0.6348], ["O", 0.1455, 0.7693, 0.7502], ["N", 0.0184, 0.9909, 0.8272], ["Si", 0.3753, 0.6616, 0.2784], ["O", 0.6542, 0.3855, 0.6111], ["La", 0.9408, 0.3566, 0.3075], ["O", 0.4129, 0.658, 0.142], ["O", 0.1601, 0.4664, 0.273], ["La", 0.6338, 0.1035, 0.8305], ["O", 0.0172, 0.4018, 0.1262], ["O", 0.2489, 0.7308, 0.2959], ["Si", 0.3674, 0.1092, 0.7365], ["N", 0.9972, 0.8476, 0.0271], ["O", 0.7905, 0.9519, 0.751], ["O", 0.5906, 0.7082, 0.0039], ["O", 0.3159, 0.0414, 0.1956], ["N", 0.442, 0.1152, 0.3889], ["O", 0.9539, 0.0287, 0.6102], ["Si", 0.0888, 0.0706, 0.3248], ["O", 0.7741, 0.7675, 0.8787], ["O", 0.617, 0.0988, 0.5683], ["O", 0.1062, 0.1252, 0.1924], ["O", 0.1624, 0.362, 0.6621], ["O", 0.4411, 0.3355, 0.9673], ["Si", 0.9035, 0.0347, 0.7467], ["Si", 0.6152, 0.6376, 0.3766], ["Si", 0.1181, 0.4476, 0.557], ["Si", 0.6727, 0.1629, 0.187], ["N", 0.6995, 0.0441, 0.2746], ["O", 0.6679, 0.7856, 0.6852], ["La", 0.9176, 0.622, 0.5078], ["Si", 0.7513, 0.9324, 0.2055], ["O", 0.3715, 0.5294, 0.3161], ["La", 0.8005, 0.1059, 0.4779], ["O", 0.8703, 0.8612, 0.2422], ["Si", 0.8959, 0.2728, 0.8222], ["O", 0.2495, 0.3979, 0.0816], ["O", 0.037, 0.258, 0.8214], ["O", 0.8536, 0.3857, 0.7469], ["La", 0.6228, 0.3853, 0.0504], ["Si", 0.2776, 0.4365, 0.3446], ["O", 0.5206, 0.3146, 0.4527], ["Si", 0.6662, 0.8182, 0.9632], ["O", 0.2479, 0.338, 0.8614], ["N", 0.1538, 0.7808, 0.5179], ["O", 0.4542, 0.2047, 0.7631], ["O", 0.6809, 0.6844, 0.4906], ["O", 0.755, 0.2994, 0.4233], ["O", 0.2405, 0.4477, 0.481], ["O", 0.1034, 0.9283, 0.3328], ["Si", 0.8314, 0.1835, 0.0453], ["O", 0.38, 0.8155, 0.987], ["O", 0.896, 0.759, 0.6637], ["O", 0.3955, 0.7884, 0.5662], ["Si", 0.2016, 0.8328, 0.3878], ["Si", 0.4392, 0.888, 0.8743], ["La", 0.1396, 0.9536, 0.6551], ["N", 0.3261, 0.9098, 0.3919], ["N", 0.5642, 0.2574, 0.2225], ["O", 0.3424, 0.314, 0.3126], ["Si", 0.3077, 0.31, 0.9909], ["O", 0.1582, 0.9963, 0.0172], ["N", 0.7434, 0.8689, 0.0764], ["O", 0.2036, 0.1071, 0.394], ["Si", 0.7922, 0.8107, 0.7426]]}, "run_times": ["r²SCAN and HSE06 on the channel's crystal in our DFT code (4 atoms): 11 s on 16 vCPUs (Intel Xeon).", "melt, quench and vibrations of the glass with PET-MAD, 6 runs (109 atoms): 843 to 1,256 s each on 4 vCPUs (Intel Xeon).", "r²SCAN relaxation of the glass in our DFT code, 6 runs (109 atoms): 175 to 300 s each on 16 vCPUs (AMD EPYC, Intel Xeon).", "levels of the glass in our DFT code, once with HSE06 and twice with dielectric-dependent PBE0, 6 runs (109 atoms): 195 to 388 s each on 16 vCPUs (AMD EPYC, Intel Xeon).", "melt and quench of the insulator on the channel with PET-MAD, 10 runs (299 atoms): 938 to 2,266 s each on 16 vCPUs (AMD EPYC, Intel Xeon).", "r²SCAN relaxation of the stack in our DFT code, 10 runs (389 atoms): 418 to 1,107 s each on 16 vCPUs (AMD EPYC, Intel Xeon)."]}